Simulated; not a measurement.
{"formula": "FeIrP", "space_group": "F-43m", "property": "relaxed structure and formation energy", "method": {"name": "r²SCAN", "program": "our DFT code", "known_error": "On magnetic metals in our tests, it missed measured formation enthalpies by 0.08 eV per atom and volumes by 2% on average. Its competing phases and elements may have used any of our builds. Put on one zero, their energies agreed within 0.13 meV per atom in nine of ten, but about one magnetic run in fifty ended in another state."}, "notes": ["A learned potential took the relaxation's first steps, and DFT finished it. No distortion of lower symmetry was looked for, except any that an order of spins or orbitals brings, so the crystal may be unstable against one.", "The values with spin–orbit coupling rest on a further run, with no atom moved and the spins started along c. All the others leave it out. In our tests on six compounds, our DFT code and VASP differed by 0.01 eV per atom on average in the coupling's effect on the formation energy.", "The hull is built from a list of measured and predicted phases of these elements, in the same method. Most of those were relaxed by a learned potential and then loosely by DFT, which in a few left the potential's cell as it was.", "In our tests the cohesive energies of 22 transition metals missed by 0.4 eV per atom on average, and a compound carries its elements' errors in proportion.", "The states at the Fermi level are averaged over about 0.1 eV.", "r²SCAN puts the magnetic metals Cr, Fe and Co too low in energy beside many of their compounds, so one that has been made can seem unstable, most of all where that element is among its competing phases. In our tests, the formation energies of CoSb, Co₂P, Zr₂Co, HfCo₂, FeGe, FeSi and Cr₃Si lay about 0.1 to 0.2 eV per atom above measured ones, but those of Pt's alloys with Cr or Fe (CrPt₃, FePt, FePt₃ and Fe₃Pt) lay about as far below.", "r²SCAN can give a metal moments that are too large, or that the real one lacks, and can choose the wrong order."], "caution": "Some of these results are doubtful; see the notes after them.", "values": {"formation_energy_eV_per_atom": -0.298, "energy_above_hull_meV_per_atom": 204, "cohesive_energy_eV_per_atom": 5.36, "band_gap_eV": 0.0, "states_at_fermi_level_per_eV_per_atom": 0.56, "unenhanced_sommerfeld_coefficient_mJ_per_K2_per_mol_of_atoms": 1.32, "density_g_per_cm3": 11.57, "volume_Å3_per_atom": 13.35, "magnetic_order": "antiferromagnetic", "kind_of_order_is_decided_in_this_method": true, "net_moment_μB_per_formula_unit": 0.0, "formation_energy_with_spin_orbit_eV_per_atom": -0.287, "band_gap_with_spin_orbit_eV": 0.0, "states_at_fermi_level_with_spin_orbit_per_eV_per_atom": 0.59, "dimensions_of_bonding": 3, "is_polar": false, "nearest_neighbours_Å": {"Fe–P": 2.35, "Ir–P": 2.35}, "neighbours": {"Fe": "4 P at 2.35 Å and 6 Ir at 2.72 Å [FeP₄ tetrahedron]", "Ir": "4 P at 2.35 Å and 6 Fe at 2.72 Å [IrP₄ tetrahedron]", "P": "4 Ir at 2.35 Å and 4 Fe at 2.35 Å [PIr₄Fe₄ cube]"}, "shortest_distances_of_other_pairs_Å": {"Fe–Fe": 3.84, "Ir–Ir": 3.84}, "lowest_mixture_of_other_formulas": [{"formula": "IrP2", "space_group": "P2_1/c", "share_of_atoms": 0.5, "formation_energy_eV_per_atom": -0.829, "structure_is_from": "the Materials Project"}, {"formula": "Fe3Ir", "space_group": "P4/mmm", "share_of_atoms": 0.333, "formation_energy_eV_per_atom": -0.164, "structure_is_by_analogy": true}, {"formula": "FeIr", "space_group": "Pm-3m", "share_of_atoms": 0.167, "formation_energy_eV_per_atom": -0.2, "structure_is_by_analogy": true}], "energy_above_that_mixture_meV_per_atom": 204}, "structure": {"cell": {"a": 5.431}, "sites": [["Fe", "4a", 0, 0, 0], ["Ir", "4b", 0.5, 0.5, 0.5], ["P", "4c", 0.25, 0.25, 0.25]], "relaxed_in": "r²SCAN", "before_relaxation": {"source": "a calculated one from the Alexandria database", "space_group": "F-43m", "cell": {"a": 5.425}, "sites": [["Fe", "4a", 0, 0, 0], ["Ir", "4b", 0.5, 0.5, 0.5], ["P", "4c", 0.25, 0.25, 0.25]]}}, "notes_on_the_results": {"notes": ["In a separate calculation of its elastic constants at 0 K, a strain lowered the structure's energy, so it came out mechanically unstable. These values are for it undistorted.", "Through its 4 P, Fe shares edges with 6 Ir, and corners with 12 Fe (Fe–P–Fe 109°) and 4 Ir. Through its 4 P, Ir shares edges with 6 Fe, and corners with 4 Fe and 12 Ir (Ir–P–Ir 109°).", "The formation energy is relative to ferromagnetic bcc Fe, fcc Ir and black P (measured enthalpies usually start from red P or else from white P, which lies higher).", "Another structure of this formula, one built by analogy with a form of FeCoP, in space group Pnma, lies 67 meV per atom below the crystal. That structure has a formation energy of −0.366 eV per atom and 13.2 Å³ per atom, and is listed with 12 atoms in its primitive cell. On its own mesh of k-points, that structure's gap is zero in r²SCAN (a full calculation may find another magnetic order, and a gap that differs by about 1 eV).", "In its magnetic order, a distortion strains the crystal by up to 1.0% and shifts atoms by up to 0.01 Å, which is averaged out in the structure that is given."]}, "run_times": {"relaxation_and_ground_state": ["The learned potential PET-OMat, first guess at the structure, which DFT may not use (3 atoms): 9 s on 4 vCPUs (AMD EPYC).", "Our DFT code, r²SCAN single point, 12 runs: from 3 s (3 atoms, 10×10×10 k-mesh, light settings) to 42 s (12 atoms, 432 k-points, spin-polarised, light settings) on 4 vCPUs (AMD EPYC), summing to 2.7 min.", "Our DFT code, r²SCAN relaxation, 2 runs (3 atoms, 1,024 k-points, spin-polarised): 9 s (4 steps) and 11 s (6 steps) on 4 vCPUs (AMD EPYC).", "Our DFT code, r²SCAN relaxation, 4 runs (spin-polarised): from 8 s (3 atoms, 17×17×17 k-mesh, 5 steps) to 24 s (12 atoms, 256 k-points, 8 steps) on 16 vCPUs (AMD EPYC), summing to 52 s.", "Our DFT code, r²SCAN single point (3 atoms, 1,024 k-points, spin-polarised, light settings): 9 s on 4 vCPUs (AMD EPYC).", "Our DFT code, r²SCAN single point with band energies (6 atoms, 1,323 k-points, bands at 300 k-points, spin-polarised): 20 s on 16 vCPUs (AMD EPYC).", "Our DFT code, r²SCAN single point with density of states (6 atoms, 256 k-points, 2,048-point k-mesh for the density of states, spin-polarised): 14 s on 16 vCPUs (AMD EPYC).", "Our DFT code, r²SCAN+SOC single point with density of states (6 atoms, 256 k-points, 2,048-point k-mesh for the density of states): 49 s on 16 vCPUs (AMD EPYC).", "Together these used 49 vCPU-minutes."]}}